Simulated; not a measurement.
{"formula": "Li2MoO4", "space_group": "R-3", "property": "refractive index and optical absorption", "method": {"name": "r²SCAN by independent particles, moved to HSE06's gap, without excitons, local fields, phonons or spin–orbit coupling", "program": "dft", "known_error": "In our tests on 54 crystals with direct gaps over 1.2 eV, it missed the refractive index measured below the gap by 3% on average, while Abbe numbers were about a quarter too high, and absorption near the edge was often only half the measured."}, "notes": ["The onsets share the error of HSE06's gap. In our tests on 35 oxides of early transition metals to which it gave over 4 eV, HSE06's gap was always wider than the measured one, mostly an edge of absorption, by 1.0 eV on average.", "Coordinates of k are in the reciprocal axes of the conventional cell.", "The remaining notes are on the crystal's structure and ground state.", "In a wide-gap oxide of Ti, V, Nb, Ta, Mo or W, the gap in r²SCAN is typically 0 to 15% below the measured edge of absorption, by our tests."], "structure": {"cell": {"a": 14.309, "c": 9.535}, "sites": [["Li", "18f", 0.0191, 0.2116, 0.4138], ["Li", "18f", 0.0231, 0.2139, 0.0849], ["Mo", "18f", 0.0194, 0.215, 0.7493], ["O", "18f", 0.0014, 0.3282, 0.7482], ["O", "18f", 0.0876, 0.2138, 0.5952], ["O", "18f", 0.0896, 0.2152, 0.9028], ["O", "18f", 0.0985, 0.2086, 0.2498]], "relaxed_in": "r²SCAN", "starting_structure": "a measured one from the Crystallography Open Database"}, "values": {"refractive_index_at_long_wavelengths": 1.82, "electronic_permittivity": 3.31, "refractive_index_at_589_nm": 1.86, "refractive_index_at_589_nm_by_polarisation": {"across c": 1.85, "along c": 1.86}, "birefringence_at_long_wavelengths": 0.006, "birefringence_at_589_nm": 0.006, "abbe_number": 32, "onset_of_direct_absorption_at_1_per_μm_eV": 5.99, "onset_above_band_gap_eV": 0.05, "onset_of_direct_absorption_at_10_per_μm_eV": 6.07, "direct_absorption_at_589_nm_per_μm": 0, "efficiency_of_an_ideal_solar_cell_0.5_μm_thick_by_direct_absorption_percent": 0.0}, "ground_state": {"method": "r²SCAN", "program": "dft", "energy_above_hull_meV_per_atom": 0, "magnetic_order": "none"}, "notes_on_the_results": {"notes": ["Every transition is moved up by 1.12 eV, which makes the least direct gap 5.99 eV, as in HSE06. The band gap in HSE06 is 5.95 eV, and without phonons nothing is absorbed between the two.", "The transition across r²SCAN's least direct gap, at a point near k = (0.83, −0.83, 0.02), is weak: its Kane energy 2|p|²/m is 0.36 eV, as a mean over polarisations (0.54 across c and 0.00 along c). That is summed over the 2 transitions within about 0.03 eV of the lowest. The first transition at that point whose mean Kane energy is 1 eV or more lies 0.22 eV higher. But absorption is strong just above that gap, so the transition across the least direct gap doesn't describe the edge.", "Up to 13 eV, the mean ε₂, smoothed by 0.1 eV, has peaks of 8.1 at 6.4 eV, 6.0 at 9.9 eV and 3.5 at 11.2 eV."]}, "run_times": {"this_property": ["HSE06 single point with band energies (42 atoms, 3×3×3 k-mesh, bands at 5 k-points): 73 s on 16 vCPUs (AMD EPYC).", "r²SCAN single point with independent-particle optics (42 atoms, 28 k-points, 284 bands, k·p interpolation between the k-points): 3.2 min on 4 vCPUs (AMD EPYC).", "r²SCAN single point with independent-particle optics (42 atoms, 28 k-points, 1 k-point for the optics, 108 empty bands): 18 s on 16 vCPUs (AMD EPYC).", "Together these used 37 vCPU-minutes."]}}